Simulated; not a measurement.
{"formula": "WO3", "space_group": "Pbcn", "property": "point defect", "of": {"defect": "F on O's site", "site": ["O", "8d", 0.2181, 0.4948, 0.0122]}, "method": {"name": "HSE06 supercell at one k-point, with the atoms held where r²SCAN left them after a search in PBEsol, and corrected for its size", "program": "VASP 6.6.1, with our DFT code for the band gap and the permittivities, and pydefect 0.10.1 for the correction", "known_error": "Twenty donors' levels were 0.13 eV from measured ones on average, but the eight deeper than 0.1 eV were 0.3 off and the worst 1.2."}, "notes": ["Only the nearest neighbours are listed, so longer bonds may be left out.", "A shallow level's depth isn't the hybrid's own, since the model takes its mass and permittivity from the study in r²SCAN. In such a compound of W, HSE06's gap may be too wide as well as too narrow, and the levels' depths err with it.", "The remaining notes are on the crystal's structure and ground state.", "A measured crystal that otherwise matches it is reported with a distortion to a lower symmetry, which the calculated one lacks.", "The gap in r²SCAN is typically 20 to 30% too narrow, by our tests."], "caution": "Some of these results are doubtful; see the notes after them.", "values": {"host_band_gap_eV": 2.88, "stable_charges": [1, 0], "further_charges_may_be_stable": true, "transition_levels": [{"charges": "+1/0", "above_valence_band_eV": 2.88, "below_conduction_band_eV": 0.0, "kind": "shallow donor"}]}, "structure": {"cell": {"a": 7.338, "b": 7.769, "c": 7.58}, "sites": [["W", "8d", 0.2482, 0.2181, 0.0279], ["O", "8d", 0.0004, 0.2206, 0.9655], ["O", "8d", 0.2144, 0.2424, 0.2594], ["O", "8d", 0.2181, 0.4948, 0.0122]], "relaxed_in": "r²SCAN", "starting_structure": "a calculated one from the Materials Project"}, "ground_state": {"method": "r²SCAN", "program": "our DFT code", "energy_above_hull_meV_per_atom": 0, "magnetic_order": "none"}, "notes_on_the_results": {"notes": ["Charges from +1 to −1 were calculated, in a supercell of 64 atoms whose images lie 10.5 Å apart. There, at one mean-value k-point, away from Γ, VASP relaxed ten defect structures with PBEsol, and then, with r²SCAN, the best at each charge that the defect held. A relaxation stops, often at its first step in the second functional, once it is predicted to gain under 4 meV more in the first or 8 meV in the second, and that gain is counted. One that runs out of steps may have up to 50 meV left. The size correction (after Kumagai and Oba) uses a static permittivity of 11 to over 200 by axis. Of three sites it is on the one that is lowest at a charge of +1, by 0.01 and 0.26 eV in PBEsol. Its other charges were started only there, and on another site its levels may differ.", "VASP then ran HSE06 on two of the defect's structures and on the perfect cell, with the atoms held. Those are the states that were stable in r²SCAN or might become so, and the hybrid hasn't tested any other charge. The valence-band top is the perfect cell's highest level, moved by r²SCAN's step from its k-point to the true top, and the gap of 2.9 eV is HSE06's by our DFT code. These values leave out spin–orbit coupling, which narrows the ground state's gap by 0.07 eV.", "As the Fermi level rises through the gap, the defect's charge goes from +1 to 0. (+1/0) is shallow: no deeper state of its electron was found, and a hydrogen-like model with a calculated band mass of 0.42 free-electron masses binds it by under 0.01 eV. No negative state was found to be stable in the gap.", "Counting from the valence-band top, the study from r²SCAN's energies, in the same gap, has (+1/0) shallow, under 0.01 eV from the conduction-band bottom by a hydrogen-like model.", "At a charge of +1, it has 2 W at 2.05 to 2.20 Å, where O had 2 W at 1.76 to 2.16 Å.", "In HSE06 some of the charge is in a band at a charge of 0, so that state is left out.", "At a charge of −1 the extra electrons spread widely from each of the search's usual starting structures that settled in PBEsol, whose conduction band lies too low. So four distorted starting structures were relaxed again at a k-point where that band lies 0.37 eV higher. None gave a settled structure with those electrons localised in the gap. A DX centre isn't ruled out.", "These further numbers aren't settled. A state at a charge of 0 isn't counted, since some of the charge is in a band. If it is counted, then by HSE06's own states, at +1 and 0, (+1/0) lies 0.24 eV inside the conduction band. The energy of so spread an electron depends on the cell. At its one k-point, the perfect crystal's lowest empty level lies 0.31 eV above the conduction-band bottom, and the electron gains up to 0.15 eV by exchange with itself."]}, "run_times": {"this_property": ["Our DFT code, HSE06 single point (32 atoms, 3×3×3 k-mesh): 70 s on 16 vCPUs (AMD EPYC).", "Our DFT code, r²SCAN single point with band energies (32 atoms, 54 k-points, bands at 4 k-points): 9 s on 16 vCPUs (AMD EPYC).", "Our DFT code, r²SCAN DFPT Γ-point phonons, permittivity and Born charges with their ground state (32 atoms, 36 k-points, further k-points of its own for the field's response): 3.5 min on 16 vCPUs (AMD EPYC).", "Our DFT code, r²SCAN DFPT Γ-point phonons with their ground state (32 atoms, 128 k-points): 3.9 min on 16 vCPUs (AMD EPYC).", "pydefect, finite-size charge corrections, 11 runs: 2 to 3 s each on 4 vCPUs, summing to 29 s.", "Its runs, timed or not, include those on the perfect crystal, and the semilocal search for the defect's structures."]}}